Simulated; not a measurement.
{"formula": "Y2HfIr4Ga3", "space_group": "P-4m2", "property": "Bader charges", "method": {"name": "r²SCAN, with Bader's analysis of the density", "program": "our DFT code", "known_error": "In our tests on over 100 crystals, our DFT code's and VASP's mean charges of an element differed by 0.01 e in the median, and by about 0.3 e at most, in perchlorates, where our DFT code's match a calculation with all the electrons."}, "notes": ["Sites are numbered by element in the order of the structure's list, and are given only where an element's atoms differ by 0.05 e or more.", "A Bader charge is not an oxidation state: in a salt it's usually smaller, and in an alloy it also counts how the atoms share the space.", "Our own script averages the atoms' charges, and gives any maximum of the density on a bond between two like atoms of a non-metal or metalloid to those atoms.", "Electrons between the atoms, as in an electride, count as an atom's unless the density has a maximum there.", "The values leave out spin–orbit coupling."], "values": {"mean_charges_e": {"Y": 1.84, "Hf": 1.64, "Ir": -1.54, "Ga": 0.27}, "charges_of_unlike_sites_e": {"Ir1": -1.11, "Ir2": -1.12, "Ir3": -1.96}, "mean_basin_volumes_Å3": {"Y": 15.4, "Hf": 14.3, "Ir": 25.0, "Ga": 14.1}}, "structure": {"cell": {"a": 4.152, "c": 10.86}, "sites": [["Y", "2g", 0, 0.5, 0.2803], ["Hf", "1a", 0, 0, 0], ["Ir", "1c", 0.5, 0.5, 0.5], ["Ir", "1d", 0, 0, 0.5], ["Ir", "2g", 0, 0.5, 0.8524], ["Ga", "1b", 0.5, 0.5, 0], ["Ga", "2g", 0, 0.5, 0.6237]], "relaxed_in": "r²SCAN", "starting_structure": "a calculated one from the Alexandria database"}, "ground_state": {"method": "r²SCAN", "program": "our DFT code", "energy_above_hull_meV_per_atom": 66, "magnetic_order": "none"}, "run_times": {"this_property": ["Our DFT code, r²SCAN single point with Bader charges (10 atoms, 486 k-points): 2.0 min on 4 vCPUs (Intel Xeon)."]}}